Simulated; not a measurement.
{"formula": "KLi2SbS4", "space_group": "I-42m", "property": "refractive index and optical absorption", "method": {"name": "r²SCAN by independent particles, moved to HSE06's gap, without excitons, local fields, phonons or spin–orbit coupling", "program": "dft", "known_error": "In our tests on 54 crystals with direct gaps over 1.2 eV, it missed the refractive index measured below the gap by 3% on average, while Abbe numbers were about a quarter too high, and absorption near the edge was often only half the measured."}, "notes": ["If p, d or f levels of Sb form a band edge, spin–orbit coupling mixes them, which can brighten a weak or forbidden transition, though not one that parity forbids.", "The onsets share the error of HSE06's gap. In our tests on 150 semiconductors to which it gave 1 to 4 eV, HSE06 missed the measured gap by 0.3 eV on average, and was up to about 1 eV too narrow in ionic ones.", "Coordinates of k are in the reciprocal axes of the conventional cell.", "The remaining notes are on the crystal's structure and ground state.", "The gap in r²SCAN is typically 20 to 30% too narrow, by our tests."], "values": {"refractive_index_at_long_wavelengths": 2.09, "electronic_permittivity": 4.37, "refractive_index_at_589_nm": 2.18, "refractive_index_at_589_nm_by_polarisation": {"across c": 2.2, "along c": 2.15}, "birefringence_at_long_wavelengths": 0.035, "birefringence_at_589_nm": 0.043, "abbe_number": 15, "onset_of_direct_absorption_at_1_per_μm_eV": 3.77, "onset_above_band_gap_eV": 0.48, "onset_of_direct_absorption_at_10_per_μm_eV": 3.94, "direct_absorption_at_589_nm_per_μm": 0, "efficiency_of_an_ideal_solar_cell_0.5_μm_thick_by_direct_absorption_percent": 0.5}, "structure": {"cell": {"a": 6.725, "c": 8.49}, "sites": [["K", "2a", 0, 0, 0], ["Li", "4d", 0, 0.5, 0.25], ["Sb", "2b", 0, 0, 0.5], ["S", "8i", 0.2011, 0.2011, 0.3405]], "relaxed_in": "r²SCAN", "starting_structure": "a calculated one, made by putting other elements into a structure from the Materials Project or the Crystallography Open Database and relaxing it with the learned potential PET-OMat"}, "ground_state": {"method": "r²SCAN", "program": "dft", "energy_above_hull_meV_per_atom": 0, "magnetic_order": "none"}, "notes_on_the_results": {"notes": ["Every transition is moved up by 0.72 eV, which makes the least direct gap 3.29 eV, as in HSE06. That is also its band gap.", "The transition across r²SCAN's least direct gap, at the zone-boundary point k = (0, 0, 1), is forbidden or nearly so: its Kane energy 2|p|²/m is under 0.01 eV. The first transition at that point whose mean Kane energy is 1 eV or more lies 1.76 eV higher.", "Direct absorption that is under 1 per μm, but can still matter in a thick piece, begins at the least direct gap of 3.29 eV.", "The polarisations' onsets lie close together: their spread, from where one reaches 1 per μm to where all do, is 0.08 eV.", "Up to 10 eV, the mean ε₂, smoothed by 0.1 eV, has peaks of 4.6 at 4.1 eV, 11 at 6.6 eV and 5.4 at 8.7 eV."]}, "run_times": {"this_property": ["HSE06 single point with band energies (8 atoms, 75 k-points, bands at 4 k-points): 13 s on 16 vCPUs (AMD EPYC).", "r²SCAN single point with independent-particle optics (8 atoms, 5×5×5 k-mesh, 63 bands, k·p interpolation between the k-points): 23 s on 4 vCPUs (AMD EPYC).", "r²SCAN single point with independent-particle optics (8 atoms, 5×5×5 k-mesh, 1 k-point for the optics, 17 empty bands): 8 s on 4 vCPUs (AMD EPYC).", "Together these used 5.5 vCPU-minutes."]}}